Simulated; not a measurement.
{"formula": "YCu2", "space_group": "Imma", "property": "phonon spectrum", "method": {"name": "harmonic phonons by finite displacements in r²SCAN", "program": "The DFT code for the forces and phonopy 4.13 for the interpolation, with our own scripts for the force constants and sums", "known_error": "In our tests on crystals that r²SCAN makes metals without moments, the entropy at 298 K was typically 2% from the measured one and at worst 13% too low (13 crystals), the highest optical frequency at Γ, without any longitudinal shift, typically 4% and at worst 14% (14), and the zone's boundary wasn't tested."}, "notes": ["The force constants are from frozen waves at 10 distinct wavevectors, on a superlattice that is at least 13 Å across.", "The electrons are smeared by 0.15 eV, which weakens any anomaly that comes from the Fermi surface.", "The sums over the modes are given whether or not the crystal survives to each temperature, and leave out anharmonicity, thermal expansion and the electrons' part.", "The k-points can move a metal's low modes far: in our tests a denser mesh raised one by half in one metal, and made a large imaginary one real in another.", "An instability that the Fermi surface causes between the calculated wavevectors could be missed, as could a weak one to a uniform strain.", "The Debye temperature is that of a Debye spectrum with the same mean frequency, and can lie far from the usual one, which rests on the sound waves.", "The dispersion's lines are in the reciprocal axes of the conventional cell, and run from Γ up to the wave that doubles the primitive cell. A point with * is interpolated, which is least sure for the lowest branches, and can make a real mode imaginary.", "Wavevectors q are in the reciprocal axes of the conventional cell."], "caution": "The crystal's structure or ground state is in some doubt; see the notes after the results.", "structure": {"cell": {"a": 4.257, "b": 6.857, "c": 7.256}, "sites": [["Y", "4e", 0, 0.25, 0.0429], ["Cu", "8h", 0, 0.0522, 0.665]], "relaxed_in": "r²SCAN", "starting_structure": "a measured one from the Crystallography Open Database"}, "values": {"has_imaginary_modes": false, "highest_frequency_cm-1": 211, "optical_frequencies_at_gamma_cm-1": [73, 109, 114, 114, 125, 132, 134, 151, 156, 162, 166, 184, 189, 202, 204], "frequencies_at_zone_boundary_cm-1": {"q = (0, 1/2, 1/2)": [58, 64, 68, 73, 101, 114, 118, 121, 124, 128, 136, 148, 155, 162, 180, 188, 204, 206], "q = (0, 0, 1)": [61, 75, 96, 96, 100, 107, 109, 109, 122, 122, 124, 146, 152, 163, 172, 184, 201, 211], "q = (1/2, 0, 1/2)": [68, 71, 82, 88, 99, 117, 121, 121, 123, 127, 148, 151, 158, 159, 189, 193, 199, 200], "q = (1/2, 1/2, 0)": [71, 71, 95, 95, 101, 101, 125, 125, 130, 130, 146, 146, 154, 154, 187, 187, 204, 204]}, "dispersion_cm-1": {"(ζ, 0, 0)": {"ζ = 0": [0, 0, 0, 73, 109, 114, 114, 125, 132, 134, 151, 156, 162, 166, 184, 189, 202, 204], "ζ = 1/4*": [25, 42, 82, 88, 95, 103, 113, 118, 136, 139, 145, 156, 157, 166, 171, 193, 199, 211], "ζ = 1/2*": [68, 70, 80, 91, 100, 107, 119, 124, 131, 137, 139, 150, 155, 161, 182, 190, 203, 206], "ζ = 3/4*": [73, 76, 83, 97, 101, 107, 112, 118, 119, 121, 126, 145, 167, 173, 175, 189, 197, 208], "ζ = 1": [61, 75, 96, 96, 100, 107, 109, 109, 122, 122, 124, 146, 152, 163, 172, 184, 201, 211]}, "(0, ζ, 0)": {"ζ = 0": [0, 0, 0, 73, 109, 114, 114, 125, 132, 134, 151, 156, 162, 166, 184, 189, 202, 204], "ζ = 1/4*": [18, 20, 45, 81, 106, 109, 118, 122, 132, 135, 148, 153, 159, 166, 185, 185, 202, 205], "ζ = 1/2*": [41, 42, 75, 95, 100, 108, 116, 119, 126, 138, 140, 146, 154, 163, 178, 185, 202, 208], "ζ = 3/4*": [62, 65, 81, 91, 103, 111, 111, 115, 122, 127, 133, 144, 152, 162, 173, 184, 202, 210], "ζ = 1": [61, 75, 96, 96, 100, 107, 109, 109, 122, 122, 124, 146, 152, 163, 172, 184, 201, 211]}, "(0, 0, ζ)": {"ζ = 0": [0, 0, 0, 73, 109, 114, 114, 125, 132, 134, 151, 156, 162, 166, 184, 189, 202, 204], "ζ = 1/4*": [18, 25, 49, 73, 107, 113, 115, 116, 120, 138, 152, 152, 162, 168, 184, 187, 204, 204], "ζ = 1/2*": [36, 52, 75, 94, 101, 102, 102, 114, 119, 133, 147, 148, 155, 171, 184, 184, 203, 207], "ζ = 3/4*": [53, 73, 86, 92, 95, 97, 111, 119, 124, 129, 136, 136, 148, 166, 179, 183, 202, 210], "ζ = 1": [61, 75, 96, 96, 100, 107, 109, 109, 122, 122, 124, 146, 152, 163, 172, 184, 201, 211]}}, "density_of_states": {"bin_width_cm-1": 20, "percent_of_modes": [0, 1, 3, 9, 11, 16, 17, 15, 7, 11, 9]}, "mean_frequency_cm-1": 132, "mean_frequency_by_element_cm-1": {"Y": 122, "Cu": 137}, "debye_temperature_of_the_mean_frequency_K": 253, "widest_gap_cm-1": 0, "zero_point_energy_meV_per_atom": 24.5, "vibrational_free_energy_meV_per_atom": {"50 K": 24, "100 K": 19, "200 K": -4, "298 K": -39, "600 K": -189, "1000 K": -447}, "vibrational_entropy_J_per_K_mol_atoms": {"50 K": 4.6, "100 K": 14.4, "200 K": 29.0, "298 K": 38.4, "600 K": 55.5, "1000 K": 68.2}, "isochoric_heat_capacity_J_per_K_mol_atoms": {"50 K": 9.5, "100 K": 18.4, "200 K": 23.0, "298 K": 24.0, "600 K": 24.7, "1000 K": 24.9}, "isochoric_specific_heat_at_298_K_J_per_g_K": 0.334, "mean_on_site_force_constant_N_per_m": {"Y": 86, "Cu": 78}, "rms_displacement_along_one_axis_at_298_K_Å": {"Y": 0.103, "Cu": 0.109}, "rms_displacement_along_one_axis_at_0_K_Å": {"Y": 0.043, "Cu": 0.048}, "rms_displacement_by_axis_at_298_K_Å": {"Y": {"a": 0.105, "b": 0.103, "c": 0.1}, "Cu": {"a": 0.096, "b": 0.127, "c": 0.1}}}, "measured": ["Measured: Debye temperature 236 K (polycrystal, calorimetric, heat capacity fit)."], "ground_state": {"method": "r²SCAN", "program": "dft", "energy_above_hull_meV_per_atom": 0, "magnetic_order": "none"}, "notes_on_the_results": {"notes": ["The zone's boundary is listed only where a wave doubles the cell. The softest mode there has 53% of its kinetic energy on Y and 47% on Cu.", "The spectrum has no gap wider than 6 cm⁻¹.", "The remaining notes are on the crystal's structure and ground state.", "Learned potentials relaxed some other structures of this formula and put them higher, and DFT didn't calculate them, so one may still be lower."]}, "run_times": {"this_property": ["r²SCAN single point (6 atoms, 864 k-points): 17 s on 4 vCPUs (Intel Xeon).", "r²SCAN single point, 50 runs: from 22 s (6 atoms, 864 k-points) to 9.4 min (36 atoms, 144 k-points) on 16 vCPUs (Intel Xeon), summing to 2.1 h.", "phonopy, phonon spectrum and thermal properties from given force constants (6 atoms): 2 s on 4 vCPUs (AMD EPYC).", "phonopy, phonon density of states from given force constants (6 atoms): 1 s on 4 vCPUs (AMD EPYC).", "phonopy, phonon dispersion from given force constants (6 atoms): 1 s on 4 vCPUs (AMD EPYC).", "Together these used 33 vCPU-hours."]}}